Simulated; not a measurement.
{"formula": "BaPtTaO6", "space_group": "P312", "property": "orbital make-up of the electronic states", "method": {"name": "r²SCAN, with Löwdin's projections of the states", "program": "our DFT code", "known_error": "In our tests on 61 crystals, our DFT code and VASP agreed within 0.05 eV on a centre and 1 point on a share nine times in ten, but another choice of orbitals often changes a share by 10 to 60% of itself, and typically moves a centre by 0.1 eV, or by 0.3 for an early metal's d and 0.7 for a metal's p."}, "notes": ["Our DFT code projects the states on free atoms' orbitals, made orthogonal by Löwdin's method, and our own script averages over energy, so counts and shares are approximate.", "A shell's centre is the mean energy of the middle 80% of its filled states, over all its element's atoms, and its marks are the means around their 10% and 90% points. Its count includes its share of the bonds, so a formally empty shell has one too.", "What a shell has below the lowest energy that is counted, as in the 2s bands of N, O and F, is left out, so its count can be short.", "Energies are from the Fermi level, and states are counted down to −12 eV, or −17 for Ba 5p. A shell may have gaps between its marks, so its centre is a mean and needn't be a level. Weight in a distant band can pull a mark far out, and the centre too.", "Densities of states are of both spins, and are converged to about 5%, except beside narrow peaks and in dips. Those at the Fermi level are averaged over about 0.1 eV, so beside a steep edge they take in its tail.", "The rest of the states lies in shells that aren't named, such as most elements' outer s, or in no orbital, as between the atoms. Most metals' empty p shells aren't projected on, so their neighbours' counts and shares take in part of that weight.", "The empty d shell of Ba is projected on for the shares, and not for the counts.", "The d shell of Ba is wide enough to take in part of the neighbours' states, so its weight at the Fermi level can be too high.", "These states are calculated without spin–orbit coupling, which would split Ba 5p, Pt 5d and Ta 5d.", "The remaining notes are on the crystal's structure and ground state.", "Without a U, r²SCAN can turn an insulating oxide or halide with moments into a metal.", "The magnetic orders were compared without spin–orbit coupling, which is strong on Pt, and can change which is lowest.", "r²SCAN can give a metal moments that are too large, or that the real one lacks, and can choose the wrong order."], "caution": "The crystal's structure or ground state is in some doubt; see the notes after the results.", "structure": {"cell": {"a": 5.31, "c": 5.761}, "sites": [["Ba", "1a", 0, 0, 0], ["Pt", "1d", "1/3", "2/3", 0.5], ["Ta", "1f", "2/3", "1/3", 0.5], ["O", "6l", 0.3823, -0.0009, 0.6915]], "relaxed_in": "r²SCAN", "starting_structure": "a calculated one from the Alexandria database"}, "values": {"filled_shells": {"Ba 5p": {"electrons_per_atom": 5.9, "centre_eV": -10.81, "lower_mark_eV": -10.9, "upper_mark_eV": -9.8}, "Pt 5d": {"electrons_per_atom": 7.3, "centre_eV": -4.36, "lower_mark_eV": -6.4, "upper_mark_eV": -0.4}, "Ta 5d": {"electrons_per_atom": 2.3, "centre_eV": -4.19, "lower_mark_eV": -6.2, "upper_mark_eV": -1.6}, "O 2p": {"electrons_per_atom": 4.9, "centre_eV": -3.02, "lower_mark_eV": -5.9, "upper_mark_eV": -1.0}}, "states_at_the_fermi_level_per_eV_per_atom": 0.15, "mean_states_per_eV_per_atom_in_ranges_from_the_fermi_level": {"−1.5 to 0 eV": 0.54, "−0.3 to 0 eV": 0.47, "0 to 0.3 eV": 0.34, "0 to 1.5 eV": 0.074}, "shares_at_the_fermi_level_percent": {"O 2p": 57, "Pt 5d": 37, "Ta 5d": 2, "Ba 5d": 1, "the rest": 2}, "states_at_the_fermi_level_per_eV_per_atom_of_its_element": {"Ba 5d": 0.019, "Pt 5d": 0.49, "Ta 5d": 0.027, "O 2p": 0.13}}, "ground_state": {"method": "r²SCAN", "program": "our DFT code", "energy_above_hull_meV_per_atom": 113, "magnetic_order": "ferromagnetic", "kind_of_order_is_decided_in_this_method": false}, "notes_on_the_results": {"notes": ["Within 1.5 eV of the Fermi level the density of states, per eV and atom and averaged over about 0.1 eV, is highest (1.11) at the lower end of that range. Within 1.5 eV of the Fermi level it is lowest (0.000) at the upper end of that range.", "The remaining notes are on the crystal's structure and ground state.", "The magnetic order is undecided, since the lowest states are too close to rank with confidence.", "A distortion to a lower symmetry strains the crystal by up to 1.0% and shifts atoms by up to 0.04 Å, which is averaged out in the structure that is given.", "Spin–orbit coupling takes the ground state's density of states at the Fermi level from 0.15 to 0.25 per eV per atom."]}, "run_times": {"this_property": ["Our DFT code, r²SCAN single point with density of states, 2 runs (9 atoms, 384 k-points, 2,352-point k-mesh for the density of states, spin-polarised): 1.9 to 2.0 min each on 16 vCPUs (AMD EPYC).", "Of these, the runs added for the analysis of the shells (methods run: r²SCAN) used 31 vCPU-minutes.", "Of these, the runs added for the analysis of the Fermi level (methods run: r²SCAN) used 32 vCPU-minutes.", "A calculation may also rest on runs that weren't added for it."]}}